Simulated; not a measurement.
{"formula": "BaLa3In2", "space_group": "Pm", "property": "Bader charges", "method": {"name": "r²SCAN, with Bader's analysis of the density", "program": "our DFT code", "known_error": "In our tests on over 100 crystals, our DFT code's and VASP's mean charges of an element differed by 0.01 e in the median, and by about 0.3 e at most, in perchlorates, where our DFT code's match a calculation with all the electrons."}, "notes": ["Sites are numbered by element in the order of the structure's list, and are given only where an element's atoms differ by 0.05 e or more.", "A Bader charge is not an oxidation state: in a salt it's usually smaller, and in an alloy it also counts how the atoms share the space.", "Our own script averages the atoms' charges, and gives any maximum of the density on a bond between two like atoms of a non-metal or metalloid to those atoms.", "Electrons between the atoms, as in an electride, count as an atom's unless the density has a maximum there.", "The remaining notes are on the crystal's structure and ground state.", "The crystal's relaxation began in space group Pmc2_1 with 12 atoms in the primitive cell, and didn't keep that symmetry."], "caution": "The crystal's structure or ground state is in some doubt; see the notes after the results.", "values": {"mean_charges_e": {"Ba": 0.88, "La": 0.96, "In": -1.87}, "charges_of_unlike_sites_e": {"La1": 1.02, "La2": 1.0, "La3": 1.04, "La4": 0.85, "La5": 0.99, "La6": 0.84, "In1": -1.88, "In2": -1.83, "In3": -1.91, "In4": -1.87}, "mean_basin_volumes_Å3": {"Ba": 30.7, "La": 29.8, "In": 44.9}}, "structure": {"cell": {"a": 7.307, "b": 5.712, "c": 10.061, "beta": 90.64}, "sites": [["Ba", "1a", 0, 0, 0], ["Ba", "1a", 0.498, 0, 0.07], ["La", "1a", 0.232, 0, 0.3725], ["La", "1a", 0.721, 0, 0.6993], ["La", "1b", 0.2738, 0.5, 0.8543], ["La", "1b", 0.5167, 0.5, 0.5062], ["La", "1b", 0.7866, 0.5, 0.201], ["La", "1b", 0.9809, 0.5, 0.5493], ["In", "1a", 0.2462, 0, 0.6918], ["In", "1a", 0.755, 0, 0.3756], ["In", "1b", 0.2528, 0.5, 0.2019], ["In", "1b", 0.7475, 0.5, 0.8608]], "relaxed_in": "r²SCAN", "starting_structure": "a calculated one from the Alexandria database"}, "ground_state": {"method": "r²SCAN", "program": "our DFT code", "energy_above_hull_meV_per_atom": 33, "magnetic_order": "ferromagnetic", "kind_of_order_is_decided_in_this_method": false}, "notes_on_the_results": {"notes": ["The remaining notes are on the crystal's structure and ground state.", "The magnetic order is undecided, since an order that lay near or below parallel spins in rougher runs has no final run on this structure. DFT often gives a metal weak moments that the real one lacks, so this one's may not be real."]}, "run_times": {"this_property": ["Our DFT code, r²SCAN single point with Bader charges (24 atoms, 112 k-points, spin-polarised): 6.1 min on 16 vCPUs (AMD EPYC)."]}}